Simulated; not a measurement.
{"formula": "Ba7B4Se13", "space_group": "C2/c", "property": "refractive index and optical absorption", "method": {"name": "r²SCAN+rVV10 by independent particles, moved to HSE06's gap, without excitons, local fields, phonons or spin–orbit coupling", "program": "dft", "known_error": "In our tests on 54 crystals with direct gaps over 1.2 eV, it missed the refractive index measured below the gap by 3% on average, while Abbe numbers were about a quarter too high, and absorption near the edge was often only half the measured."}, "notes": ["The onsets share the error of HSE06's gap. In our tests on 150 semiconductors to which it gave 1 to 4 eV, HSE06 missed the measured gap by 0.3 eV on average, and was up to about 1 eV too narrow in ionic ones.", "Coordinates of k are in the reciprocal axes of the conventional cell.", "The remaining notes are on the crystal's structure and ground state.", "The gap in r²SCAN+rVV10 is typically 20 to 30% too narrow, by our tests."], "caution": "Some of these results are doubtful; see the notes after them.", "structure": {"cell": {"a": 10.5, "b": 25.007, "c": 10.506, "beta": 90.13}, "sites": [["Ba", "4e", 0, 0.0035, 0.25], ["Ba", "4e", 0, 0.5063, 0.25], ["Ba", "4e", 0, 0.8329, 0.25], ["Ba", "8f", 0.1066, 0.3282, 0.0291], ["Ba", "8f", 0.2211, 0.1739, 0.3567], ["B", "8f", 0.0996, 0.1162, 0.0683], ["B", "8f", 0.1795, 0.3879, 0.3503], ["Se", "4e", 0, 0.7055, 0.25], ["Se", "8f", 0.0502, 0.0805, 0.5008], ["Se", "8f", 0.0968, 0.1954, 0.0627], ["Se", "8f", 0.0976, 0.4255, 0.4906], ["Se", "8f", 0.1861, 0.3083, 0.346], ["Se", "8f", 0.2401, 0.0784, 0.1502], ["Se", "8f", 0.2451, 0.424, 0.2]], "relaxed_in": "r²SCAN+rVV10", "starting_structure": "a measured one from the Crystallography Open Database"}, "values": {"refractive_index_at_long_wavelengths": 2.29, "electronic_permittivity": 5.24, "refractive_index_at_589_nm": 2.42, "refractive_index_at_589_nm_by_polarisation": {"at 40° from c": 2.39, "at 40° from a": 2.4, "along b": 2.47}, "birefringence_at_long_wavelengths": 0.068, "birefringence_at_589_nm": 0.075, "abbe_number": 12, "onset_of_direct_absorption_at_1_per_μm_eV": 3.02, "onset_above_band_gap_eV": 0.15, "onset_of_direct_absorption_at_10_per_μm_eV": 3.36, "direct_absorption_at_589_nm_per_μm": 0, "efficiency_of_an_ideal_solar_cell_0.5_μm_thick_by_direct_absorption_percent": 4.3}, "ground_state": {"method": "r²SCAN+rVV10", "program": "dft", "energy_above_hull_meV_per_atom": 0, "magnetic_order": "none"}, "notes_on_the_results": {"notes": ["Every transition is moved up by 0.55 eV, which makes the least direct gap 2.93 eV, as in HSE06. The band gap in HSE06 is 2.87 eV, and without phonons nothing is absorbed between the two.", "The transition across r²SCAN+rVV10's least direct gap, at a point near k = (0.2, 0.9, 0.09), is forbidden or nearly so: its Kane energy 2|p|²/m is under 0.01 eV. The first transition at that point whose mean Kane energy is 1 eV or more lies 1.20 eV higher.", "The polarisations' onsets lie close together: their spread, from where one reaches 1 per μm to where all do, is 0.05 eV.", "Up to 10 eV, the mean ε₂, smoothed by 0.1 eV, has a peak of 7.9 at 6.5 eV.", "Sunlight (AM1.5G) offers 2.6 mA/cm² above the band gap of 2.87 eV, of which a film 500 nm thick on a mirror, with no reflection at its front, absorbs 1.8 by direct transitions. With only the radiative loss of a perfect absorber with that gap, a film's efficiency would be 4.3%.", "Spin–orbit coupling, which is left out, narrows the band gap by 0.06 eV, and may move the onsets by as much."]}, "run_times": {"this_property": ["HSE06 single point with band energies (48 atoms, 6 k-points, bands at 2 k-points): 77 s on 32 vCPUs (AMD EPYC).", "r²SCAN+rVV10 single point with independent-particle optics (48 atoms, 16 k-points, 8-point k-mesh for the optics, 602 bands, k·p interpolation between the k-points): 2.3 min on 16 vCPUs (AMD EPYC).", "r²SCAN+rVV10 single point with independent-particle optics (48 atoms, 16 k-points, 1 k-point for the optics, 157 empty bands): 96 s on 16 vCPUs (AMD EPYC).", "Together these used 1.7 vCPU-hours."]}}